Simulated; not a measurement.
{"formula": "BiInTe3", "space_group": "P2_1/m", "property": "band gap", "method": {"name": "HSE06, without phonons or spin–orbit coupling, but for the values that name the coupling", "program": "dft", "known_error": "In our tests on 56 compounds of Tl, Pb or Bi, HSE06 without spin–orbit coupling missed the measured gap by 0.5 eV on average, and was usually too wide."}, "notes": ["HSE06's band edges were sought on its k-mesh, at points where the ground state's bands lie at or near their edges, and where its own levels pointed to a narrower gap. So a place that symmetry doesn't fix is usually taken from those bands, and is only rough.", "The change that spin–orbit coupling makes to the gap is from HSE06 made self-consistent with it.", "The gap with the coupling is the one to compare with measurement.", "In our tests on 16 gaps under 4 eV, HSE06 with the coupling was 0.2 eV narrower than measured on average, and it can be 1 eV narrower in an ionic crystal.", "Coordinates of k are in the reciprocal axes of the conventional cell.", "The remaining notes are on the crystal's structure and ground state.", "The ground state's two gaps alone don't show whether spin–orbit coupling has inverted the bands."], "caution": "Some of these results are doubtful; see the notes after them.", "structure": {"cell": {"a": 8.136, "b": 4.28, "c": 11.215, "beta": 89.6}, "sites": [["Bi", "2e", 0.2075, 0.25, 0.4351], ["In", "2e", 0.4416, 0.25, 0.8756], ["Te", "2e", 0.0151, 0.25, 0.6734], ["Te", "2e", 0.5078, 0.25, 0.6381], ["Te", "2e", 0.7371, 0.25, 0.0193]], "relaxed_in": "r²SCAN+rVV10", "starting_structure": "a calculated one from the Alexandria database"}, "values": {"band_gap_eV": 0.7, "gap_type": "indirect, but nearly direct", "valence_top_at": "zone-boundary point k = (0, 0, 0.5)", "conduction_bottom_at": "near k = (0, 0, 0.17)", "least_direct_gap_eV": 0.72, "least_direct_gap_at": "near k = (0, 0, 0.17)", "band_gap_with_spin_orbit_eV": 0.23, "gap_type_with_spin_orbit": "indirect", "least_direct_gap_with_spin_orbit_eV": 0.3}, "ground_state": {"method": "r²SCAN+rVV10", "program": "dft", "energy_above_hull_meV_per_atom": 109, "band_gap_eV": 0.44, "band_gap_with_spin_orbit_eV": 0.1, "magnetic_order": "none"}, "notes_on_the_results": {"notes": ["At their nearest, the two edges' k-points lie 0.19 Å⁻¹ apart.", "In so narrow a gap the coupling may have inverted the bands, which this calculation doesn't check.", "The remaining notes are on the crystal's structure and ground state.", "Started from a learned potential's guess instead, DFT relaxes the crystal into another form, with space group P2_1/m and 39.40 Å³ per atom, which is 39 meV per atom lower.", "Another structure of this formula, one built by analogy in space group P2_1/m too but with its atoms arranged differently, lies 77 meV per atom below the crystal."]}, "run_times": {"this_property": ["HSE06 single point with band energies (10 atoms, 48 k-points, bands at 7 k-points): 50 s on 32 vCPUs (AMD EPYC).", "HSE06 single point with band energies, 2 runs (10 atoms): 16 s (8 k-points, bands at 7 k-points) and 39 s (30 k-points, bands at 8 k-points) on 16 vCPUs (AMD EPYC).", "HSE06+SOC single point with band energies, 5 runs (10 atoms, 30 k-points): from 2.9 min (bands at 1 k-point) to 5.3 min (bands at 6 k-points) on 16 vCPUs, summing to 20 min.", "Together these used 5.9 vCPU-hours."]}}